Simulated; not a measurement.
{"formula": "MgHf2Au2", "space_group": "P4/mbm", "property": "optical response and colour of a metal", "method": {"name": "r²SCAN", "program": "dft", "known_error": "In our tests on 21 metals, its reflectance near 633 nm missed the measured one by 4 percentage points in the median, but by 19 to 28 in copper, TiN and AuAl₂, and in an earlier test by 38 in VN."}, "notes": ["The spectrum is that of independent particles, without local fields or spin–orbit coupling. The free electrons' damping isn't calculated, but taken as 0.1 eV. The transitions between bands are smeared by 0.1 eV, and their lifetimes, which would smooth peaks and dips, are left out.", "A reflectance is a flat surface's at normal incidence, and the colour is that of its mirror reflection in daylight. They and ε are means over polarisations. The film is free-standing and has that mean ε, and the sunlight is AM1.5G. The sphere is far smaller than the wavelength, and a value for a range is a mean over photon energy.", "r²SCAN puts the filled d bands of Au too high, so any transitions from them begin too low, in a true metal by some tenths of an eV.", "The lowest plasmon is taken as the first energy at which ε₁ rises through zero with an ε₂ under 2, or under 5 if that zero is sharp. The strongest peak of energy loss can lie far higher. Over 8 eV ε₁ often grazes zero, so the plasmon can be many eV wide, and another zero could have counted. Its energy hasn't been tested against measurement."], "values": {"unscreened_plasma_energy_of_free_electrons_eV": 3.51, "least_unscreened_plasma_energy_over_polarisations_eV": 2.51, "polarisation_of_plasmon_and_onset": "along c", "lowest_plasmon_eV": 14.06, "interband_onset_eV": null, "reflectance_percent": {"450 nm": 53, "550 nm": 53, "633 nm": 59, "650 nm": 59}, "permittivity_at_633_nm": {"ε1": -3.6, "ε2": 22}, "interband_ε2": {"0.5 eV": 44, "0.75 eV": 39, "1 eV": 45, "1.25 eV": 33, "1.5 eV": 25, "2 eV": 20, "3 eV": 12, "5 eV": 5.1}, "plasmonic_quality_−ε1/ε2_at_633_nm": 0.17, "colour_CIELAB": {"L*": 79, "a*": 4, "b*": 2, "C*": 5}, "sunlight_absorbed_by_an_opaque_piece_percent": 41, "daylight_through_a_10_nm_film_percent": 25, "width_of_hyperbolic_range_eV": 0.0, "absorption_of_a_small_sphere_in_water_um2_per_um3": {"400 to 700 nm": 17, "700 to 1350 nm": 4.6}, "mean_interband_ε2_from_800_to_2500_nm": 37}, "structure": {"cell": {"a": 7.511, "c": 3.551}, "sites": [["Mg", "2a", 0, 0, 0], ["Hf", "4h", 0.1683, 0.6683, 0.5], ["Au", "4g", 0.3673, 0.8673, 0]], "relaxed_in": "r²SCAN", "starting_structure": "a calculated one from the Alexandria database"}, "ground_state": {"method": "r²SCAN", "program": "dft", "energy_above_hull_meV_per_atom": 59, "magnetic_order": "none"}, "notes_on_the_results": {"notes": ["The free electrons' plasma energy is 3.51 eV (2.5 across c and 4.9 along c). The plasmon is given for light polarised along c, where the crystal conducts best. That polarisation's ε₁ first rises through zero at 2.45 eV, but with an ε₂ of 11 that is too damped to count as a plasmon. The lowest zero that is sharp, or has little loss, is the plasmon at 14.06 eV.", "Up to 8 eV, the mean ε₂ of the transitions between bands has local peaks of 45 at 1.0 eV and 9.5 at 6.8 eV. For light polarised along c, the ε₂ of the transitions between bands is already over 1 at 0.3 eV, the lowest energy that is looked at, so no onset is given. A clear window, in which it stays under 1 just above the plasmon, is looked for only where the plasmon lies under 5 eV.", "At 633 nm, depending on the polarisation, it reflects 58% across c and 62% along c, a contrast of 4 points.", "Between 0.5 and 5 eV, a small sphere of it in water absorbs with its most prominent peak at 4.08 eV, where its cross-section for each volume is 68 μm² per μm³ and ε is −1.6 + 5.2i for the polarisation that absorbs most. The sphere's plasmon needs ε₁ near −3.5 and a small ε₂.", "From 0.31 eV to 1.87 eV, ε₁ is negative for one polarisation and positive for another, and that is the widest of several such stretches. But to count as hyperbolic it has to be larger in size than ε₂ in both, and no such range is 0.05 eV wide. Within that stretch it comes nearest at 0.42 eV, where ε is 23 + 51i across c and −88 + 63i along c."]}, "run_times": {"this_property": ["r²SCAN single point with independent-particle optics (10 atoms, 300 k-points, 150-point k-mesh for the optics, 181 bands, k·p interpolation between the k-points): 3.2 min on 4 vCPUs (Intel Xeon)."]}}